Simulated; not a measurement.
{"material": "amorphous SiO₂/largely crystalline HfO₂ with an oxide layer of 50% C and 50% Ta", "family": "dipole layers between amorphous silica and largely crystalline hafnia", "design": {"dopant": "Ta", "codopant": "C", "share": 50}, "added_cations_1e14_per_cm2": {"C": 3.63, "Ta": 3.63}, "method": "Learned potentials made this structure. NEP89 quenched the two films, and PET-MAD relaxed them, and then, with every mass set to 25 u, melted the middle of the stack at 5000 K, held it at 3200 K for 4.5 ps, cooled it to 1400 K in 9 ps and then to 100 K, and relaxed it. r²SCAN at 500 eV (PAW, Γ point, dipole correction) then relaxed it for up to 12 steps, towards 0.12 eV/Å. Atoms tagged 0 stayed where the potentials put them, and those tagged 2 moved as one body. The undoped stacks' and crystalline oxides' values were calculated beforehand in the DFT code, with the same PAW files. A threshold shift is the vacuum step of a blank, which is the same stack with a layer of HfO₂, less this stack's. In trials with C alone, no chain of bonds joined the silica to the hafnia in 12 of 16 cells. The shift of such a cell is that of two separate faces with the oxide between them, and not of a bonded gate stack. About half of the carbon was free CO₂.", "check_against_measurements": "This method missed its check: for six elements, differences between mean shifts were 0.32 V off, where 0.25 was allowed and predicting no change gives 0.44. That supports a large change's direction, and not its size. The other quantities are unchecked.", "limits": "There is no silicon channel, gate metal or fixed charge, and the layer was put at the interface by hand. The potentials have no explicit long-range electrostatics. PET-MAD's energies favour large dipoles more than r²SCAN's do, so it probably exaggerates differences between layers. The slab's free faces can set its gap. The melt's height is fixed by an assumed volume for each oxide, which the added thickness mostly repeats.", "note": "This is one small glass. Its step scatters from glass to glass by 0.6 to 1.2 V, depending on the layer, so only the mean of many is a prediction. A state's shares are as the DFT code divides it among the atoms, and another division would give other shares.", "zero_of_the_shifts": "The blank only adds HfO₂ to HfO₂, which should shift nothing, yet its vacuum step lies 0.26 ± 0.05 V from that of the stack with no layer, for an unknown cause. So the zero of these shifts is unsure by about that much, and those from the blank were mostly more negative than the measured ones.", "threshold_shift_of_all_cells_V": {"mean": -0.28, "standard_error": 0.088, "cells": 122, "mean_from_the_stack_with_no_layer": -0.017}, "r2SCAN": {"vacuum_step_hafnia_less_silica_eV": -1.223, "slab_gap_eV": 4.398, "highest_filled_state_shares": {"O": 0.95, "Si": 0.0, "Hf": 0.04, "C": 0.0, "Ta": 0.0}, "lowest_empty_state_shares": {"O": 0.34, "Si": 0.0, "Hf": 0.18, "C": 0.01, "Ta": 0.48}, "threshold_shift_V": 0.207, "largest_force_left_eV_per_angstrom": 0.274, "dopants": {"C": {"effective_coordination_number": 2.22, "oxygen_bond_angstrom": 1.189, "share_of_its_oxygens_on_Si": 0.0, "share_of_its_oxygens_on_Hf": 0.44}, "Ta": {"effective_coordination_number": 5.16, "oxygen_bond_angstrom": 1.953, "share_of_its_oxygens_on_Si": 0.19, "share_of_its_oxygens_on_Hf": 0.76}}, "Si_O_Si_bridges": 45, "oxygens_on_one_Si": 6, "O_O_bonds": 0}, "structure_from_the_learned_potentials": {"cell_angstrom": [10.5, 10.5, 30.0], "elements": "O Si O O O Si Si Si Si O O Si O O O O Si O O O O O O Si O Si O O O O O Si O O O O Si O O Si O O Si O Si Si O O O Si Si Si Si O Si Si O Si O O O Si Si O O O O O O O O O O Hf O O O Hf Hf Hf O O O Hf O O O O Hf Hf Hf Hf O Hf Hf O O O O O Hf Hf O O O Hf Hf Hf O O O O O O O Hf O O O O O O O Hf O O Hf Hf Hf O O Hf O O O O Hf O O O O O O Hf O C O Ta O Ta C O O O O C O O O O O O O O C Ta O O O Ta", "tags": "10011101111111000001100011010111011110101011100001010001110100000111000122221112212121111111212211222121222122221112111221121212211122112211221211111111111111111111111111", "positions_angstrom": [[4.175, 2.944, 14.622], [4.524, 10.298, 5.84], [1.972, 4.996, 6.386], [3.5, 0.226, 9.834], [2.084, 5.241, 10.705], [3.824, 3.27, 13.054], [3.104, 3.962, 6.956], [9.877, 7.208, 12.144], [5.495, 8.131, 11.114], [1.351, 0.525, 11.248], [8.631, 7.07, 13.169], [1.042, 9.448, 11.508], [3.582, 1.912, 12.14], [7.028, 4.719, 10.828], [4.598, 0.019, 7.478], [3.506, 0.895, 5.176], [0.924, 6.164, 6.851], [7.426, 4.479, 6.233], [9.435, 8.549, 8.55], [0.533, 6.169, 12.665], [6.578, 0.726, 11.674], [1.912, 10.171, 6.781], [0.801, 6.593, 8.42], [9.848, 1.529, 6.184], [10.174, 8.83, 12.135], [7.498, 8.245, 13.322], [3.828, 8.836, 5.616], [7.552, 2.411, 9.798], [4.62, 3.964, 6.289], [2.328, 2.643, 9.999], [2.454, 4.158, 13.007], [0.018, 7.645, 9.382], [3.237, 8.404, 8.134], [5.189, 4.263, 12.824], [4.472, 8.764, 12.184], [3.063, 6.635, 12.834], [2.74, 1.296, 10.827], [7.57, 10.186, 7.433], [6.418, 8.011, 14.485], [2.565, 8.672, 6.66], [8.758, 1.591, 12.179], [9.697, 3.078, 6.591], [5.509, 4.961, 11.355], [8.656, 0.136, 9.839], [3.304, 8.204, 13.142], [2.15, 1.126, 6.06], [9.974, 0.565, 7.497], [9.91, 5.659, 6.467], [6.497, 2.114, 6.82], [2.976, 4.129, 9.919], [7.138, 0.727, 6.25], [7.946, 1.224, 10.821], [8.919, 4.444, 6.939], [8.658, 4.427, 8.557], [4.135, 9.626, 8.763], [7.364, 3.966, 9.43], [5.277, 8.836, 9.657], [1.99, 5.556, 12.306], [6.092, 4.233, 8.435], [2.041, 9.065, 12.701], [2.488, 2.455, 6.955], [8.942, 10.105, 8.315], [6.124, 3.7, 6.892], [1.508, 7.546, 6.177], [8.492, 1.073, 5.405], [5.214, 6.521, 11.087], [1.138, 8.629, 10.086], [9.703, 6.855, 10.556], [3.309, 4.565, 8.421], [6.03, 0.002, 5.304], [0.724, 1.404, 5.327], [4.442, 4.047, 10.566], [3.649, 2.678, 23.006], [5.399, 3.794, 23.287], [0.152, 5.204, 22.805], [5.392, 5.165, 24.756], [3.86, 0.292, 16.661], [7.265, 0.224, 20.671], [7.576, 5.561, 17.542], [7.152, 1.211, 24.396], [7.149, 10.454, 22.814], [0.574, 8.006, 15.324], [1.898, 10.415, 24.768], [5.161, 9.179, 15.584], [7.146, 7.928, 22.997], [5.415, 4.034, 21.156], [7.499, 9.384, 19.17], [8.835, 7.168, 17.572], [1.905, 7.982, 19.577], [3.756, 0.146, 20.691], [0.187, 5.483, 20.698], [5.46, 2.804, 19.3], [3.637, 5.205, 22.805], [1.854, 2.817, 19.353], [8.902, 3.793, 23.29], [8.896, 5.168, 24.757], [1.94, 6.555, 21.042], [5.456, 9.322, 21.04], [8.904, 10.415, 24.766], [5.399, 10.416, 24.77], [5.396, 9.046, 23.297], [5.231, 8.052, 19.29], [3.646, 10.454, 22.813], [0.291, 4.077, 19.251], [0.151, 2.678, 23.007], [3.642, 6.456, 24.39], [1.899, 3.795, 23.293], [0.11, 0.143, 20.663], [0.151, 10.456, 22.809], [0.145, 7.93, 23.0], [5.403, 2.358, 24.816], [1.891, 7.608, 24.82], [8.976, 1.366, 20.974], [5.429, 1.347, 20.787], [6.466, 5.051, 15.944], [3.65, 1.209, 24.396], [0.004, 1.631, 19.054], [5.451, 8.371, 17.336], [6.95, 8.349, 11.772], [1.902, 2.358, 24.824], [5.397, 7.606, 24.818], [4.146, 1.181, 18.716], [1.88, 8.233, 17.22], [7.144, 6.458, 24.386], [1.912, 4.025, 21.156], [7.142, 5.204, 22.801], [3.64, 5.361, 20.676], [8.897, 9.046, 23.293], [0.151, 1.207, 24.397], [8.832, 6.614, 20.726], [3.582, 6.775, 19.136], [6.948, 5.547, 20.74], [7.153, 2.679, 23.003], [8.892, 7.608, 24.817], [2.382, 1.742, 17.532], [2.01, 1.28, 20.623], [1.895, 9.046, 23.294], [3.644, 7.929, 23.006], [1.825, 9.293, 21.168], [1.027, 1.776, 14.066], [1.896, 5.166, 24.767], [8.9, 2.359, 24.823], [8.95, 9.314, 21.19], [0.145, 6.46, 24.39], [9.551, 1.178, 15.121], [0.04, 1.481, 14.583], [7.368, 1.892, 19.206], [5.842, 3.337, 15.485], [3.635, 3.827, 19.246], [8.923, 7.998, 19.284], [1.338, 4.651, 16.23], [0.009, 9.274, 19.165], [5.861, 0.262, 14.502], [3.528, 9.282, 19.267], [7.202, 2.525, 14.508], [3.454, 1.04, 17.56], [0.252, 6.85, 19.218], [8.686, 3.954, 17.875], [6.999, 6.888, 19.11], [2.184, 4.81, 17.012], [5.294, 6.62, 20.965], [6.518, 4.546, 18.999], [5.645, 2.682, 17.148], [0.491, 4.507, 15.459], [1.221, 8.127, 16.264], [7.321, 0.851, 13.442], [8.183, 9.702, 13.667], [3.575, 8.438, 14.706], [8.829, 4.044, 20.961], [9.062, 2.834, 19.413]]}, "structure_after_r2SCAN": {"cell_angstrom": [10.5, 10.5, 30.0], "elements": "O Si O O O Si Si Si Si O O Si O O O O Si O O O O O O Si O Si O O O O O Si O O O O Si O O Si O O Si O Si Si O O O Si Si Si Si O Si Si O Si O O O Si Si O O O O O O O O O O Hf O O O Hf Hf Hf O O O Hf O O O O Hf Hf Hf Hf O Hf Hf O O O O O Hf Hf O O O Hf Hf Hf O O O O O O O Hf O O O O O O O Hf O O Hf Hf Hf O O Hf O O O O Hf O O O O O O Hf O C O Ta O Ta C O O O O C O O O O O O O O C Ta O O O Ta", "tags": "10011101111111000001100011010111011110101011100001010001110100000111000122221112212121111111212211222121222122221112111221121212211122112211221211111111111111111111111111", "positions_angstrom": [[4.144, 2.807, 14.532], [4.524, 10.298, 5.84], [1.972, 4.996, 6.386], [3.491, 0.199, 9.831], [2.066, 5.211, 10.667], [3.795, 3.215, 13.004], [3.104, 3.962, 6.956], [9.955, 7.158, 12.121], [5.593, 8.084, 11.006], [1.323, 0.527, 11.218], [8.684, 6.975, 13.09], [1.08, 9.435, 11.451], [3.568, 1.874, 12.079], [7.033, 4.615, 10.849], [4.598, 0.019, 7.478], [3.506, 0.895, 5.176], [0.924, 6.164, 6.851], [7.426, 4.479, 6.233], [9.435, 8.549, 8.55], [0.601, 6.141, 12.689], [6.686, 0.704, 11.663], [1.912, 10.171, 6.781], [0.801, 6.593, 8.42], [9.848, 1.529, 6.184], [10.263, 8.772, 12.132], [7.58, 8.174, 13.166], [3.828, 8.836, 5.616], [7.569, 2.37, 9.731], [4.62, 3.964, 6.289], [2.314, 2.622, 9.95], [2.43, 4.107, 12.965], [0.025, 7.651, 9.361], [3.237, 8.404, 8.134], [5.163, 4.244, 12.824], [4.597, 8.695, 12.106], [3.147, 6.576, 12.714], [2.713, 1.281, 10.787], [7.57, 10.186, 7.433], [6.443, 7.901, 14.248], [2.565, 8.672, 6.66], [8.892, 1.581, 12.082], [9.697, 3.078, 6.591], [5.517, 4.922, 11.343], [8.702, 0.108, 9.832], [3.395, 8.144, 13.02], [2.15, 1.126, 6.06], [9.974, 0.565, 7.497], [9.91, 5.659, 6.467], [6.497, 2.114, 6.82], [2.968, 4.104, 9.901], [7.138, 0.727, 6.25], [8.012, 1.223, 10.775], [8.919, 4.444, 6.939], [8.658, 4.427, 8.557], [4.135, 9.626, 8.763], [7.369, 3.934, 9.417], [5.32, 8.832, 9.586], [2.028, 5.518, 12.262], [6.092, 4.233, 8.435], [2.169, 9.041, 12.55], [2.488, 2.455, 6.955], [8.942, 10.105, 8.315], [6.124, 3.7, 6.892], [1.508, 7.546, 6.177], [8.492, 1.073, 5.405], [5.29, 6.476, 10.981], [1.144, 8.653, 10.019], [9.772, 6.819, 10.54], [3.309, 4.565, 8.421], [6.03, 0.002, 5.304], [0.724, 1.404, 5.327], [4.42, 4.015, 10.58], [3.865, 2.316, 22.63], [5.615, 3.432, 22.911], [0.368, 4.842, 22.429], [5.608, 4.803, 24.38], [3.98, 0.086, 16.344], [7.48, -0.089, 20.282], [7.768, 5.294, 17.209], [7.368, 0.849, 24.021], [7.366, 10.093, 22.439], [0.617, 8.292, 15.092], [2.114, 10.053, 24.393], [5.278, 9.097, 15.39], [7.362, 7.566, 22.622], [5.618, 3.705, 20.786], [7.86, 9.183, 18.745], [9.049, 6.869, 17.195], [2.094, 7.669, 19.212], [3.958, -0.161, 20.333], [0.385, 5.164, 20.336], [5.652, 2.531, 18.96], [3.853, 4.843, 22.43], [2.05, 2.499, 19.03], [9.119, 3.431, 22.914], [9.112, 4.806, 24.381], [2.141, 6.227, 20.667], [5.688, 8.995, 20.639], [9.12, 10.054, 24.391], [5.616, 10.054, 24.394], [5.613, 8.684, 22.921], [5.381, 7.726, 18.953], [3.862, 10.092, 22.437], [0.508, 3.772, 18.88], [0.368, 2.316, 22.632], [3.859, 6.094, 24.015], [2.116, 3.434, 22.918], [0.324, -0.185, 20.297], [0.367, 10.094, 22.433], [0.361, 7.568, 22.625], [5.619, 1.996, 24.441], [2.108, 7.246, 24.444], [9.185, 1.028, 20.61], [5.629, 1.018, 20.407], [6.478, 4.958, 15.726], [3.867, 0.847, 24.021], [0.214, 1.321, 18.703], [5.669, 8.222, 17.068], [7.072, 8.294, 11.604], [2.118, 1.996, 24.448], [5.613, 7.244, 24.443], [4.226, 0.967, 18.392], [2.052, 7.907, 16.876], [7.36, 6.097, 24.01], [2.123, 3.694, 20.795], [7.358, 4.842, 22.425], [3.833, 5.044, 20.308], [9.113, 8.684, 22.917], [0.367, 0.845, 24.021], [9.036, 6.277, 20.359], [3.774, 6.455, 18.754], [7.149, 5.268, 20.394], [7.369, 2.317, 22.627], [9.109, 7.246, 24.442], [2.52, 1.577, 17.138], [2.201, 0.95, 20.292], [2.111, 8.684, 22.918], [3.861, 7.567, 22.631], [2.025, 8.954, 20.806], [1.182, 1.424, 14.268], [2.112, 4.804, 24.392], [9.117, 1.997, 24.448], [9.173, 8.95, 20.818], [0.361, 6.098, 24.015], [9.468, 1.112, 14.878], [0.079, 1.271, 14.549], [7.554, 1.613, 18.861], [5.883, 3.25, 15.228], [3.809, 3.564, 18.855], [9.147, 7.698, 18.919], [0.197, 4.904, 15.385], [0.262, 8.969, 18.788], [6.059, 0.232, 14.453], [3.712, 8.988, 18.91], [7.29, 2.56, 14.254], [3.567, 0.856, 17.22], [0.441, 6.545, 18.873], [8.86, 3.665, 17.545], [7.218, 6.661, 18.782], [1.177, 5.272, 15.882], [5.476, 6.297, 20.619], [6.699, 4.302, 18.664], [5.811, 2.469, 16.848], [-0.785, 4.533, 14.883], [1.327, 8.099, 15.979], [7.516, 0.8, 13.387], [8.295, 9.59, 13.563], [3.648, 8.371, 14.577], [9.048, 3.706, 20.602], [9.263, 2.523, 19.054]]}, "run_times": ["melt and quench of 2 cells with the learned potential PET-MAD, 64 runs (170 atoms): 2,721 to 7,234 s each on 4 vCPUs (AMD EPYC, Intel Xeon).", "r²SCAN relaxation, 125 runs (170 atoms): 143 to 1,451 s each on 16 vCPUs (AMD EPYC, Intel Xeon).", "HSE06 single point, 4 runs (170 atoms): 526 to 774 s each on 16 vCPUs (AMD EPYC, Intel Xeon)."]}